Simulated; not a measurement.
{"step": "Al(iPr-amd)I2* → AlI2* + iPr-amd*", "abbreviations": {"iPr-amd": "N,N'-diisopropylacetamidinate, C8H17N2"}, "face": "θ-CuAl₂(001)", "about": "Part of a network of reactions for the thermal atomic layer deposition of CuAl2 on itself. The slab was cut from the crystal at rev-vdW-DF2's lattice (a = 6.044, c = 4.870 Å), and is 7.1 Å thick, with its lowest 55% of atoms held and Al outermost. In rev-vdW-DF2 it had the lowest surface energy of 29 endings of 9 low-index faces that aren't polar, each in its smallest cell, at chemical potentials midway between those of the film's equilibria with its two neighbouring solids. In rev-vdW-DF2's tests of this slab with Cl, CO and an adatom, a finer k-mesh than the energies' moved an energy of adsorption by up to 0.07 eV (5.8%), a wider cell (where the site was the same) by 0.02 eV (1.8%), and more held layers by 0.10 eV (8.0%), where the percentages are of those energies' mean size. The film is taken to be this form of the crystal, though it may grow in another, or be amorphous.", "method": "Plane-wave PAW DFT in our DFT code. rev-vdW-DF2 made the structures and vibrations, from starts that learned potentials proposed, and r²SCAN+rVV10, optB88-vdW and RPBE are single points on those structures. optB88-vdW is close kin to rev-vdW-DF2, so their agreement shows little, and RPBE has no dispersion, so it binds large fragments too weakly. A star marks what is adsorbed. Each fragment is alone in its cell on a clean face, where a film that grows is crowded and rough. Energies are electronic, with no zero-point energy unless they say so. The slab is Al80Cu30, with its lowest 60 atoms held, in a cell of 1.83 nm² by 27.5 Å, with a dipole correction. Its k-mesh is 2×2 shifted for structures and 3×3 for energies, which are extrapolated from a Gaussian smearing of 0.2 eV. Each energy had a search for lower electronic states. rev-vdW-DF2's also tested for a magnet, and the other methods have spin only where it found one. Wavenumbers are with the slab held still, so by the reduced mass the stretch of a bond to one of its atoms is too low, by up to about half where that atom is much the lighter. Reactants and products are each at their lowest found, and apart, from runs that aren't among those timed here. Free molecules and solids were relaxed in rev-vdW-DF2 too, in cells and meshes of their own, and each method has one cutoff for them and the slab. Atoms count as bonded within 1.22 times the sum of their covalent radii plus 0.1 Å, and hollows of different stacking aren't told apart.", "search": "The learned potential PET-MAD began 32 scans, and refined the lowest, which it also tried at 24 other places. Another learned potential climbed from 32 copies of the lowest tops. DFT tried 2 of the lowest paths, and a lower one may exist. Moves between sites and conformers are taken to be faster than the step. One calculator jumped between all these structures, which is the likely cause of any warning on its trajectory's energy.", "known_errors": ["Against 15 barriers of small molecules on Ru, Rh, Ir and NiAl, derived from measurements (three are those of functionals that match molecular beams, one of them RPBE), the mean absolute error was 0.41 eV (46% of the mean size) in rev-vdW-DF2, 0.50 (55%) in r²SCAN+rVV10, 0.35 (39%) in optB88-vdW and 0.16 (18%) in RPBE. On average rev-vdW-DF2 put the 7 from the gas 0.56 eV (77%) too low, the 5 splittings on the surface 0.29 eV (31%) too low and the 3 recombinations 0.28 eV (22%) too high. In rev-vdW-DF2, 29 differences between them of over 0.2 eV (0.87 on average) were 58% off, and 86% had the right sign. So rev-vdW-DF2 missed our pass mark (0.2 eV and 25%, with differences under 50% off and 85% right in sign). RPBE met it. Trends between faces are barely tested. No measured case had a halogen, a precursor or a large ligand, or was on Mo or a silicide.", "In all 26 whole reactions that were checked against tabulated enthalpies (of metal halides, carbonyls and RuO₄), all four methods put the way from the gaseous precursor to the film too far uphill, by a mean 1.6 to 1.9 eV a molecule (47% to 57% of the mean size). Their spread doesn't show this error, and how it's shared among the steps is unknown.", "A random 162 steps were searched again on PET-MAD alone, about three times as hard and from another seed. In rev-vdW-DF2 its top was over 0.1 eV lower (about 14% of a typical barrier) in 24, and that much higher in 11. Only 10 of the lower ones were converged saddles that lead to the products, and those were at most 0.5 eV lower.", "As a test of the program alone, VASP made r²SCAN+rVV10 single points on the same structures for 1099 steps of smaller fragments without spin. Its barriers differed from our DFT code's by a mean 0.004 eV (0.6% of their mean size), and by at most 0.03."], "outcome": "The top is a saddle that was converged on DFT's forces, with a negative curvature along its mode. DFT relaxations from its two sides gave the structures before and after it. Those could stop at 0.05 eV/Å, so either may be a shelf and no true minimum.", "top_above_the_reactants_eV": {"rev-vdW-DF2": 1.24, "r²SCAN+rVV10": 1.58, "optB88-vdW": 1.16, "RPBE": 1.09, "range": "0.49 eV, 39% of their mean size (0.42 eV without RPBE)"}, "top_above_the_free_molecule_eV": {"rev-vdW-DF2": -0.15, "r²SCAN+rVV10": 0.09, "optB88-vdW": -0.31, "RPBE": 2.17, "range": "2.48 eV, 365% of their mean size (0.40 eV without RPBE)", "signs": "differ"}, "reaction_energy_eV": {"rev-vdW-DF2": -0.38, "r²SCAN+rVV10": -0.18, "optB88-vdW": -0.5, "RPBE": -1.21, "range": "1.03 eV, 181% of their mean size (0.32 eV without RPBE)", "signs": "agree"}, "rates": {"about": "By transition-state theory, at kT/h over the highest in free energy of the top and the two sides, with no tunnelling, diffusion or count of equivalent paths. Where two fragments meet, a constant is per site, and is to be multiplied by both coverages. The adsorbate's atoms vibrate harmonically on a rigid slab, with imaginary modes and those under 50 cm⁻¹ raised to that, which understates the entropy of what is loosely bound.", "°C": [200, 300, 400], "forward": {"rev-vdW-DF2_zero_point_change_to_the_top_eV": -0.06, "rev-vdW-DF2_prefactor_over_the_top_at_300_°C_per_s": "2.6e+13", "log10_rate_constant_per_s": {"rev-vdW-DF2": [0.8, 3.0, 4.6], "r²SCAN+rVV10": [-2.8, 0.1, 2.1], "optB88-vdW": [1.7, 3.8, 5.3], "RPBE": [2.4, 4.4, 5.7], "range": [5.2, 4.3, 3.6], "range_without_RPBE": [4.5, 3.7, 3.2]}}, "backward": {"rev-vdW-DF2_zero_point_change_to_the_top_eV": -0.09, "rev-vdW-DF2_prefactor_over_the_top_at_300_°C_per_s": "2.3e+11", "log10_rate_constant_per_s": {"rev-vdW-DF2": [-5.0, -2.1, -0.1], "r²SCAN+rVV10": [-6.5, -3.3, -1.1], "optB88-vdW": [-5.3, -2.4, -0.3], "RPBE": [-12.2, -8.1, -5.2], "range": [7.2, 6.0, 5.1], "range_without_RPBE": [1.5, 1.2, 1.0]}}, "from_the_gas": {"about": "Of an ideal gas that is trapped at every collision, and then either leaves or takes this step, on 15 sites a nm².", "collisions_per_site_and_s_at_10_Pa": [3900.0, 3600.0, 3300.0], "log10_chance_per_collision": {"rev-vdW-DF2": [-6.0, -6.3, -6.4], "r²SCAN+rVV10": [-8.6, -8.4, -8.2], "optB88-vdW": [-4.3, -4.8, -5.2], "RPBE": [-30.7, -26.7, -23.8], "range": [26.4, 21.9, 18.6], "range_without_RPBE": [4.3, 3.6, 3.0]}}}, "in_rev-vdW-DF2": {"apart": {"Al(iPr-amd)I2*": "Al to 4 Al and 1 Cu; C to 1 Al; N to 1 Al (×2); I to 1 Al (×2)", "AlI2*": "Al to 2 Al; I to 1 Al (×2)", "iPr-amd*": "N to 1 Al (×2)"}, "along_the_path": {"before": {"eV_against_the_top_on_the_structures_mesh": -1.06, "parting_Al1–N18_Å": 2.03, "bonded": "Al to 3 Al and 1 Cu; C to 1 Al; N to 1 Al (×2); I to 1 Al (×2)"}, "top": {"eV_against_the_top_on_the_structures_mesh": 0.0, "parting_Al1–N18_Å": 3.31, "bonded": "Al to 2 Al and 1 Cu; C to 1 Al; N to 1 Al (×2); I to 1 Al"}, "after": {"eV_against_the_top_on_the_structures_mesh": -1.2, "parting_Al1–N18_Å": 5.49, "bonded": "Al to 4 Al and 1 Cu; C to 1 Al; N to 2 Al; N to 1 Al; I to 1 Al"}}, "at_the_top": {"bonds_to_the_slab_Å": {"Al1–Cu(s)": [2.53], "Al1–Al(s)": [2.65, 2.67], "C6–Al(s)": [2.1], "N7–Al(s)": [1.85], "N18–Al(s)": [1.88], "I30–Al(s)": [2.81]}, "own_bonds_Å": {"C2–C6": 1.53, "C6–N7": 1.48, "N7–C8": 1.49, "C8–C10": 1.54, "C8–C14": 1.53, "C6–N18": 1.47, "N18–C19": 1.47, "C19–C21": 1.54, "C19–C25": 1.53, "Al1–I29": 2.72, "Al1–I30": 2.8}, "bader_charge_e": -2.52, "bader_charges_e": {"Al1": 0.89, "C2": 0.01, "C6": 0.07, "N7": -1.36, "C8": 0.34, "C10": 0.01, "C14": 0.02, "N18": -1.31, "C19": 0.36, "C21": 0.01, "C25": 0.02, "I29": -0.65, "I30": -0.7}, "work_function_eV": {"clean": 4.06, "with_it": 4.09}, "d_band_centre_of_the_bonded_atoms_when_clean_eV": -3.81, "largest_move_of_a_slab_atom_Å": 1.15, "wavenumbers_cm-1": "24 33 39 42 63 70 82 84 92 105 110 123 135 150 169 193 210 222 227 233 237 240 262 273 296 325 341 367 394 408 428 458 513 592 653 779 807 842 860 886 896 912 913 942 963 1006 1047 1076 1089 1092 1115 1122 1141 1152 1285 1289 1308 1334 1335 1344 1350 1360 1361 1409 1419 1421 1427 1429 1436 1442 1444 1447 1448 2878 2907 2913 2925 2926 2935 2947 2975 2981 2982 2988 2994 3002 3010 3023 3025 3028", "structure_Å": "Al1 0.00 0.00 1.53; C2 -2.56 4.45 2.79; H3 -3.56 4.61 2.37; H4 -2.02 5.41 2.75; H5 -2.69 4.18 3.85; C6 -1.83 3.37 1.97; N7 -2.61 2.12 1.85; C8 -3.28 1.51 3.02; H9 -3.45 0.46 2.72; C10 -4.68 2.07 3.33; H11 -5.30 2.08 2.43; H12 -4.66 3.09 3.74; H13 -5.18 1.42 4.07; C14 -2.43 1.46 4.29; H15 -1.41 1.11 4.08; H16 -2.88 0.76 5.02; H17 -2.36 2.44 4.79; N18 -0.42 3.18 2.32; C19 0.15 3.77 3.55; H20 -0.65 3.82 4.31; C21 0.71 5.19 3.35; H22 -0.04 5.87 2.92; H23 1.03 5.61 4.32; H24 1.58 5.16 2.68; C25 1.26 2.87 4.09; H26 1.71 3.31 4.99; H27 2.06 2.73 3.35; H28 0.87 1.87 4.35; I29 2.19 -0.73 2.96; I30 -1.63 -1.84 2.87; Cu(s) -0.87 -0.09 -0.85; Al(s) 0.57 2.53 0.87; Al(s) 0.98 -1.82 -0.12; Al(s) -1.75 4.18 0.04; Al(s) -2.72 1.34 0.17; Al(s) -2.40 -1.84 0.17"}}, "notes": ["Whatever has over nine atoms other than H is in a wider cell than the rest. Each energy is taken against its own cell's clean slab.", "Past the top further bonds part, to give AlI* + iPr-amd* + I*, so the path doesn't end at the equation's products, and any backward rate follows only from detailed balance.", "In RPBE the reactant lies above the free molecule at this structure, so that method's rates here mean little.", "No barrier was sought between the gas and its adsorbed state."], "doubts": ["Some of these results are doubtful; see the notes after them."], "notes_on_the_results": {"doubts": ["On a rigid slab the saddle has no imaginary mode, so its lowest one is left out of the rates.", "The top moves an atom of the slab by 1.15 Å, so it doesn't simply lie on the face as that was cut."]}, "run_times": ["a search for a fragment's poses with the learned potential PET-MAD (140 atoms): 1,162 s on 16 vCPUs (Intel Xeon).", "a search for a step's saddles with the learned potential PET-MAD (140 atoms): 4,744 s on 16 vCPUs (Intel Xeon).", "rev-vdW-DF2 search for a saddle and its ends in our DFT code, with the learned potential PET-MAD choosing the steps, 2 runs (140 atoms): 874 to 2,823 s each on 16 vCPUs (AMD EPYC, Intel Xeon).", "rev-vdW-DF2 relaxation of a slab in our DFT code (110 atoms): 31 s on 16 vCPUs (AMD EPYC).", "rev-vdW-DF2 single point on a slab in our DFT code, with a search for lower electronic states, 3 runs (110 to 140 atoms): 26 to 396 s each on 16 vCPUs (AMD EPYC, Intel Xeon).", "r²SCAN+rVV10 single point on a slab in our DFT code, with a search for lower electronic states, 2 runs (110 to 140 atoms): 165 to 193 s each on 16 vCPUs (AMD EPYC).", "optB88-vdW single point on a slab in our DFT code, with a search for lower electronic states, 2 runs (110 to 140 atoms): 61 to 108 s each on 16 vCPUs (AMD EPYC).", "RPBE single point on a slab in our DFT code, with a search for lower electronic states, 2 runs (110 to 140 atoms): 47 to 85 s each on 16 vCPUs (AMD EPYC).", "searches for saddles and their ends with a learned potential, and not DFT (140 atoms): 33 s on one shared H100.", "rev-vdW-DF2 force constants of an adsorbate by finite differences in our DFT code, 5 runs (140 atoms): 834 to 1,401 s each on 16 vCPUs (AMD EPYC, Intel Xeon)."]}